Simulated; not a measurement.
{"formula": "CuSbAs2", "space_group": "I-42d", "property": "Seebeck coefficient against doping and temperature", "of": {"carriers": "holes"}, "method": {"name": "Boltzmann equation at a constant relaxation time, on r²SCAN's bands with spin–orbit coupling and without rVV10", "program": "The DFT code and BoltzTraP2 26.3.1", "known_error": "In our tests on six undoped semimetals at 300 K, it had the wrong sign in four, and missed the measured coefficients by 9 to 177 μV/K. In later tests with the DFT code on ScAs and WSi₂, whose bands overlap by over 1 eV, it had the right signs, and missed their small coefficients by up to 7 μV/K. Our only test on a doped crystal whose bands overlap by over 0.1 eV in r²SCAN was Cu₃SbSe₄, which is really a semiconductor, and there it missed measured coefficients by up to 340 μV/K."}, "notes": ["BoltzTraP2 interpolated the bands from 644 k-points that symmetry leaves distinct, and misses further points near the edges by about 2 meV.", "Each mass is that of one parabolic band with as many holes and the same conductivity or Seebeck coefficient. Those are of the holes alone, and count the undoped crystal's own among them.", "The values without an axis are for grains of all orientations side by side.", "While one sign of carrier conducts, the coefficient depends on how the relaxation time changes with energy, and not on its length. The second set of values has scattering in proportion to the density of states, which in doped crystals missed measurements by more, nearly always falling short, and sometimes had the wrong sign. Among undoped semimetals it had the measured sign in CoSi, NbP, NbAs, TaAs and ScAs, but on r²SCAN's bands not in Fe₂VAl.", "Doping only moves the Fermi level in the static crystal's bands, which is crude at 10²¹ per cm³. Phonon drag and polarons are left out, and whether the crystal can be so doped or so heated isn't calculated."], "caution": "Some of these results are doubtful; see the notes after them.", "values": {"net_doping_per_cm3": [1e+18, 1e+19, 1e+20, 1e+21], "seebeck_coefficient_microvolt_per_K": {"300 K": [2, 4, 15, 29], "600 K": [0, 2, 18, 53], "900 K": [0, 1, 16, 69]}, "seebeck_coefficient_with_scattering_by_density_of_states_microvolt_per_K": {"300 K": [1, 2, 11, 11], "600 K": [9, 10, 18, 22], "900 K": [18, 18, 23, 30]}, "seebeck_coefficient_by_axis_microvolt_per_K": {"a": {"300 K": [8, 9, 21, 29], "600 K": [8, 10, 26, 54], "900 K": [7, 8, 24, 71]}, "c": {"300 K": [-7, -6, 3, 27], "600 K": [-14, -12, 1, 50], "900 K": [-13, -12, 1, 65]}}, "conductivity_over_relaxation_time_1e18_per_ohm_m_s": {"300 K": [35, 35, 36, 90], "600 K": [42, 42, 42, 90], "900 K": [51, 51, 52, 90]}, "conductivity_over_relaxation_time_by_axis_1e18_per_ohm_m_s": {"a": {"300 K": [33, 33, 35, 96], "600 K": [40, 40, 42, 95], "900 K": [50, 50, 51, 95]}, "c": {"300 K": [38, 38, 38, 80], "600 K": [44, 44, 44, 80], "900 K": [53, 53, 52, 81]}}, "undoped_seebeck_coefficient_microvolt_per_K": {"300 K": 2, "600 K": 0, "900 K": 0}, "undoped_seebeck_coefficient_with_scattering_by_density_of_states_microvolt_per_K": {"300 K": 1, "600 K": 9, "900 K": 18}, "undoped_seebeck_coefficient_by_axis_microvolt_per_K": {"a": {"300 K": 8, "600 K": 8, "900 K": 7}, "c": {"300 K": -7, "600 K": -14, "900 K": -13}}, "undoped_conductivity_over_relaxation_time_1e18_per_ohm_m_s": {"300 K": 35, "600 K": 42, "900 K": 51}, "undoped_conductivity_over_relaxation_time_by_axis_1e18_per_ohm_m_s": {"a": {"300 K": 33, "600 K": 40, "900 K": 50}, "c": {"300 K": 38, "600 K": 44, "900 K": 53}}, "undoped_carriers_of_each_sign_per_cm3": {"300 K": 1.6e+20, "600 K": 2e+20, "900 K": 2.7e+20}, "fermi_level_below_the_valence_band_top_eV": {"300 K": [0.2, 0.2, 0.23, 0.45], "600 K": [0.2, 0.2, 0.22, 0.44], "900 K": [0.2, 0.21, 0.23, 0.43]}, "conductivity_mass_in_electron_masses": {"300 K": [0.25, 0.25, 0.26, 0.31], "600 K": [0.26, 0.26, 0.27, 0.32], "900 K": [0.28, 0.28, 0.29, 0.33]}, "seebeck_mass_in_electron_masses": {"300 K": [0.77, 0.77, 0.81, 0.96], "600 K": [0.81, 0.81, 0.84, 0.96], "900 K": [0.86, 0.86, 0.88, 0.97]}, "highest_power_factor_over_relaxation_time_1e10_W_per_m_K2_s": {"300 K": 7.4, "600 K": 25, "900 K": 43}, "doping_at_that_power_factor_per_cm3": {"300 K": 9e+20, "600 K": 1e+21, "900 K": 1e+21}, "seebeck_coefficient_at_that_power_factor_microvolt_per_K": {"300 K": 30, "600 K": 53, "900 K": 69}, "overlap_of_these_bands_eV": 0.4}, "structure": {"cell": {"a": 5.745, "c": 11.568}, "sites": [["Cu", "4a", 0, 0, 0], ["Sb", "4b", 0, 0, 0.5], ["As", "8d", 0.2059, 0.25, 0.125]], "relaxed_in": "r²SCAN+rVV10", "starting_structure": "a calculated one from the Alexandria database"}, "ground_state": {"method": "r²SCAN+rVV10", "program": "dft", "energy_above_hull_meV_per_atom": 67, "magnetic_order": "none"}, "notes_on_the_results": {"notes": ["The undoped crystal's own electrons and holes change the coefficient by 10 μV/K or more up to 10²⁰ per cm³ at 300 K, up to 10²⁰ at 600 K and up to 10²¹ at 900 K, and the second set's often at heavier doping and lower temperature too. Those values hang on the overlap, and on giving electrons and holes the same relaxation time. r²SCAN can close a real gap. HSE06 gives these bands no gap.", "The bands have an overlap of 0.40 eV, against an overlap of 0.31 eV without spin–orbit coupling. A narrow gap or an overlap can change much with the method, and these results with it.", "Within 0.3 eV of their top, the valence bands have maxima at Γ (one valley) and at a point near k = (0.03, 0.03, 0.06) (one valley, 0.19 eV lower). Here k is in the reciprocal axes of the conventional cell. Valleys with a barrier of under 15 meV between them count as one.", "If the real crystal has a gap, even HSE06 may leave it too narrow or closed, since the structure was relaxed without one, which can move the bonds that set it.", "The undoped values hang on the overlap, and the coefficient above all on the assumption that electrons and holes have the same relaxation time.", "The highest power factor is sought among the dopings of 10¹⁷ to 10²¹ per cm³ that give the coefficient the carriers' own sign, and leave the Fermi level within 0.5 eV of the overlap. At 600 and 900 K it is still rising at one of those limits. At 300, 600 and 900 K its coefficient is under 100 μV/K in size, so the carriers' own conduction of heat would leave a poor thermoelectric."]}, "run_times": {"this_property": ["r²SCAN single point, 2 runs (8 atoms): 6 s (75 k-points) and 17 s (432 k-points) on 4 vCPUs (AMD EPYC).", "r²SCAN single point with band energies, 3 runs (8 atoms, 245 k-points): from 13 s (bands at 10 k-points) to 29 s (bands at 105 k-points) on 4 vCPUs (AMD EPYC), summing to 56 s.", "r²SCAN single point with band energies (8 atoms, 245 k-points, bands at 336 k-points): 22 s on 16 vCPUs (AMD EPYC).", "r²SCAN+SOC single point with band energies, 4 runs (8 atoms, 245 k-points): from 20 s (bands at 27 k-points) to 80 s (bands at 260 k-points) on 16 vCPUs (AMD EPYC), summing to 3.6 min.", "BoltzTraP2, band interpolation and Boltzmann transport (8 atoms, 20 bands, 644 irreducible k-points): 16 s on 4 vCPUs (Intel Xeon).", "BoltzTraP2, band interpolation and search for valleys (8 atoms, 20 bands, 644 irreducible k-points): 16 s on 4 vCPUs (AMD EPYC).", "Together these used 72 vCPU-minutes."]}}